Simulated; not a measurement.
{"formula": "CoNiCuGe", "space_group": "F-43m", "property": "altermagnetism and spin splitting", "method": {"name": "r²SCAN", "program": "dft", "known_error": "Its classing of a given order agreed with a second analysis for all 137 antiferromagnets in our tests, so it is as sure as the calculated order and structure."}, "notes": ["The remaining notes are on the crystal's structure and ground state.", "r²SCAN puts the magnetic metals Cr, Fe and Co too low in energy beside many of their compounds, so one that has been made can seem unstable, most of all where that element is among its competing phases.", "r²SCAN can give a metal moments that are too large, or that the real one lacks, and can choose the wrong order."], "structure": {"cell": {"a": 5.679}, "sites": [["Co", "4a", 0, 0, 0], ["Ni", "4b", 0.5, 0.5, 0.5], ["Cu", "4c", 0.25, 0.25, 0.25], ["Ge", "4d", 0.75, 0.75, 0.75]], "relaxed_in": "r²SCAN", "starting_structure": "a calculated one from the Open Quantum Materials Database"}, "values": {"is_altermagnet": false, "largest_spin_moment_within_a_sphere_μB": 1.41}, "ground_state": {"method": "r²SCAN", "program": "dft", "energy_above_hull_meV_per_atom": 50, "magnetic_order": "antiferromagnetic"}, "notes_on_the_results": {"notes": ["In the calculated order, spins are opposed in 2/3 of the Co–Co pairs at 4.02 Å and in none at 5.68 Å. The real crystal's pattern can be another.", "It isn't an altermagnet, since a translation takes one spin's atoms to the other's, which makes the two spins' bands the same at every k-point. None of the orders that were searched is one."]}}